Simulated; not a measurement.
{"formula": "SrMgSb2", "space_group": "I4/mmm", "property": "orbital make-up of the electronic states", "method": {"name": "r²SCAN+rVV10, with Löwdin's projections of the states", "program": "our DFT code", "known_error": "In our tests on 61 crystals, our DFT code and VASP agreed within 0.05 eV on a centre and 1 point on a share nine times in ten, but another choice of orbitals often changes a share by 10 to 60% of itself, and typically moves a centre by 0.1 eV, or by 0.3 for an early metal's d and 0.7 for a metal's p."}, "notes": ["Our DFT code projects the states on free atoms' orbitals, made orthogonal by Löwdin's method, and our own script averages over energy, so counts and shares are approximate.", "A shell's centre is the mean energy of the middle 80% of its filled states, over all its element's atoms, and its marks are the means around their 10% and 90% points. Its count includes its share of the bonds, so a formally empty shell has one too.", "Energies are from the Fermi level, and states are counted down to −17 eV. A shell may have gaps between its marks, so its centre is a mean and needn't be a level. Weight in a distant band can pull a mark far out, and the centre too.", "Densities of states are of both spins, and are converged to about 5%, except beside narrow peaks and in dips. Those at the Fermi level are averaged over about 0.1 eV, so beside a steep edge they take in its tail.", "The rest of the states lies in shells that aren't named, such as most elements' outer s, or in no orbital, as between the atoms. Most metals' empty p shells aren't projected on, so their neighbours' counts and shares take in part of that weight.", "The empty d shell of Sr is projected on for the shares, and not for the counts.", "The d shell of Sr is wide enough to take in part of the neighbours' states, so its weight at the Fermi level can be too high.", "These states are calculated without spin–orbit coupling, which would split Sb 5p."], "caution": "The crystal's structure or ground state is in some doubt; see the notes after the results.", "values": {"filled_shells": {"Sb 5s": {"electrons_per_atom": 1.8, "centre_eV": -9.15, "lower_mark_eV": -10.3, "upper_mark_eV": -5.4}, "Sb 5p": {"electrons_per_atom": 4.3, "centre_eV": -2.37, "lower_mark_eV": -4.5, "upper_mark_eV": -0.9}}, "states_at_the_fermi_level_per_eV_per_atom": 0.19, "mean_states_per_eV_per_atom_in_ranges_from_the_fermi_level": {"−1.5 to 0 eV": 0.45, "−0.3 to 0 eV": 0.19, "0 to 0.3 eV": 0.087, "0 to 1.5 eV": 0.19}, "shares_at_the_fermi_level_percent": {"Sb 5p": 61, "Sr 4d": 34, "Sb 5s": 2, "the rest": 2}, "states_at_the_fermi_level_per_eV_per_atom_of_its_element": {"Sr 4d": 0.26, "Sb 5s": 0.008, "Sb 5p": 0.23}}, "structure": {"cell": {"a": 4.469, "c": 23.713}, "sites": [["Sr", "4e", 0, 0, 0.1094], ["Mg", "4d", 0, 0.5, 0.25], ["Sb", "4c", 0, 0.5, 0], ["Sb", "4e", 0, 0, 0.3258]], "relaxed_in": "r²SCAN+rVV10", "starting_structure": "a calculated one from the Alexandria database"}, "ground_state": {"method": "r²SCAN+rVV10", "program": "our DFT code", "energy_above_hull_meV_per_atom": 28, "magnetic_order": "none"}, "notes_on_the_results": {"notes": ["Within 1.5 eV of the Fermi level the density of states, per eV and atom and averaged over about 0.1 eV, is highest (1.04) at the lower end of that range. Within 1.5 eV of the Fermi level it is lowest (0.077) at +0.15 eV.", "The remaining notes are on the crystal's structure and ground state.", "Another structure of this formula, one built by analogy in space group Pnma, lies 7 meV per atom below the crystal."]}, "run_times": {"this_property": ["Our DFT code, r²SCAN+rVV10 single point with density of states, 2 runs (8 atoms, 8×8×8 k-mesh, 15×15×15 k-mesh for the density of states): 20 to 39 s each on 16 vCPUs.", "Of these, the runs added for the analysis of the shells (methods run: r²SCAN+rVV10) used 10 vCPU-minutes.", "Of these, the runs added for the analysis of the Fermi level (methods run: r²SCAN+rVV10) used 5.3 vCPU-minutes.", "A calculation may also rest on runs that weren't added for it."]}}